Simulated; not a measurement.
{"title": "A matched pair for the selective deposition of Ru: Ru(EtCp)₂, with no inhibitor, on Ta(110) and on SiOCH", "precursor": "Ru(EtCp)₂ [bis(ethylcyclopentadienyl)ruthenium]", "co-reactant": "H₂ [hydrogen]", "series": ["Selective deposition: Ru(EtCp)₂ [bis(ethylcyclopentadienyl)ruthenium], with no inhibitor, on two surfaces. The first is each member in turn, and the second is methylated amorphous SiO₂ (a model of SiOCH), with 2.8 Si–CH₃ and 1.4 OH per nm²"], "method": "Plane-wave PAW DFT, on periodic slabs. Learned potentials quenched any glass and proposed the poses and paths, and r²SCAN+rVV10 refined the lowest, so it gives the structures, bond lengths and charges. The other functionals' energies are single points on those structures, with hybrids only where the slab has a gap. A lower pose or path may exist, and only a few sorts of first reaction were searched.", "known_errors": "Such calculations failed our test of whether they predict a measured selectivity. A kinetic rule, which we fixed beforehand, turned their energies into a call of growth on one surface, on the other, or with no selectivity. It was right for 22 of 50 published cases (44%), where always saying “no selectivity” is right for 25. Of the 25 selective cases it got 6 and had 3 backwards, and it called 9 of the other 25 selective. Where all the functionals agreed it was right for 19 of 38. On 24 further cases it got 11, as does that same guess. This tests the slabs, the energies and that rule together, and says nothing of any one energy's accuracy. The simpler comparisons of rates that are given here weren't tested themselves, and neither they nor the methods' agreement should be read as a forecast of whether or where a film grows. Each surface is one small, ideal patch, which is taken to stay as it is. A rate is that of the most reactive site that was found, however scarce, so a face with few such sites can seem as reactive as one with many. Steps, grain boundaries, dirt, later reactions, the precursor's decomposition in the gas and the growth of nuclei are left out, so a ratio of first steps' rates isn't a film's selectivity. This method's transition states missed our check against measurements: r²SCAN+rVV10 put 18 of 19, mostly of small molecules on silicon and metals, lower against the gas than experiments do, and was off by 0.38 eV on average (76% of their mean size, or 3.7 decades in a rate at 250 °C), and rev-vdW-DF2 by 0.30 eV (59%). A second check judged r²SCAN+rVV10's mean errors by pass marks that we fixed beforehand. Its measurements are mostly of small molecules, and its desorptions mostly of weakly bound ones, near 200 K. The 55 free-energy barriers to desorption from metals were 22% off, mostly too high, which passes, but is no better than guessing one value for all (rev-vdW-DF2 was 30% off, mostly too low, and misses). Without Au and Ag r²SCAN+rVV10's error is 32%, which would miss. The 31 on bare oxides and graphite were 18% off, which passes (rev-vdW-DF2 was 29% off, and misses). The 20 prefactors of desorption were 1.5 decades off, mostly too high, which only just passes, but is no better than guessing one value for all. The 16 free-energy barriers to a first reaction on metals were 26% off, mostly too low, which misses (rev-vdW-DF2 was 26% off, mostly too low, and misses). The 14 free-energy barriers to a layer's decomposition on metals were 51% off, mostly too high, which misses, and is no better than guessing one value for all (rev-vdW-DF2 was 50% off, and misses). The worst was four times too high, in a perfect layer that left its fragments no free site, and 3 more layers gave no value. The 10 chances that a precursor reacts at a collision were 4.2 decades off, too high in 8, which misses, and is no better than guessing one value for all (rev-vdW-DF2 was 4.0 decades off, too high in 8, and misses). About half of those references are our estimates from the dose that saturates a face, whereas the calculation is for its best site. The 12 chances that H₂ or CH₄ reacts at a collision with a metal were 1.6 decades off, too high in 12, which passes (rev-vdW-DF2 was 1.0 decades off, too high in 10, and passes). The 43 full layers' densities were 27% off, which misses. On metals the outcome was right for 42 of 43 molecules that react on heating, and 18 of 27 that leave whole, which misses. Another 5 of its slowest cases hadn't ended. No rate was checked for a precursor of Mo, Ru or Hf, on a native oxide, or for any precursor on a layer. The SiOCH slab may not be in its lowest form. ", "definitions": "Energies are electronic ones, in eV, with no zero-point term. A binding energy, a top and a reaction energy count from the surface and the molecule apart, and are negative where they lie lower. A reaction's top is its highest saddle, or what stands in for one, and its products may lie higher still. Its barrier is that top above the whole molecule's bound state, as it's given. No barrier was searched between that state and the gas or a path's start, so the desorption barrier is taken as the binding's size. A reaction's values are those of the site where its path was followed, and its product may lie lower at another. A table of the fastest reaction's rates takes each method's own fastest at each temperature. A star marks what is bound to the surface, and ·H a molecule or ligand that has taken up a hydrogen.", "rates": {"about": "Rates are by transition-state theory, from each named method's energies on r²SCAN+rVV10's structures, with a value for each temperature. The spread is the range of the methods' logarithms. rev-vdW-DF2 and optB88-vdW are close kin, so their agreement shows little. Gases are ideal, with their translation, rigid rotation, symmetry number and spin. Calculated vibrations are r²SCAN+rVV10's harmonic ones, of the whole molecule and of the surface's light atoms that it engages. A small imaginary one counts as real, and any under 50 cm⁻¹ is raised to that. Estimated vibrations come from a rule of ours, which turns a gas's rigid motions into soft vibrations and is fitted to calculated ones, so their prefactors are only typical ones. On 919 calculated states, most of them outside that fit, it misses the free energy's thermal part by 12% on average (about 13-fold in a rate at 280 °C), and by far more with bulky ligands, so it's shifted to match a like calculated state where there is one. Every site is taken to cover 0.2 nm², to match the calculated one, to ignore its neighbours and to trap each molecule that strikes it while it's empty. Desorption follows from that by detailed balance. “At once” marks a constant over kT/h, about 10¹³ s⁻¹, where this theory fails and no spread is given. A reaction's rate is how fast an unreacted site is converted for good, if that were its only reaction. A product can fall back until its by-product leaves, or until a further step uses it up, which is assumed to take a second. Only the time that a site spends unreacted is counted, so a rate can exceed that step's. An H atom that splits off an arriving molecule on a metal is assumed not to return. The rate includes the wait for a molecule, so it can't exceed the collisions, and methods that all reach that limit may still differ on the barrier. Tunnelling, other conformers and a weakly bound molecule's free gliding are left out, so the spread isn't the whole error. These are single steps on an ideal face, and not rates of growth.", "celsius": [150, 250, 350], "pressures_Pa": {"precursor": 10, "co-reactant": 100}}, "surfaces": {"Ta(110)": {"is": "bare Ta(110)", "work_function_eV": {"r²SCAN+rVV10": 4.98}}, "SiOCH": {"is": "methylated amorphous SiO₂ (a model of SiOCH), with 2.8 Si–CH₃ and 1.4 OH per nm²", "note": "This is one patch of 1.5 nm² of one glass, whose sites differ from each other and from other patches'. It has strained small rings, and hollows about 5 Å deep. Its methyls are all on top, where a real low-k film also has them inside, and often pores.", "slab's_band_edges_from_the_vacuum_eV": {"r²SCAN+rVV10": {"highest_filled": -7.73, "lowest_empty": -1.43}, "HSE06-D3(BJ)": {"highest_filled": -8.57, "lowest_empty": -1.24}}}}, "precursor_on_the_clean_surfaces": {"Ta(110)": {"cell": "1.23 nm², 64 atoms before the gas, 3×3 k-points and 510 eV", "doubts": ["Some of these results are doubtful; see the notes after them."], "whole_molecule": {"held_by": "3 bonds between its Ru and the face's Ta and 10 bonds between its C and the face's Ta", "shortest_distances_Å": {"its Ru to the face's Ta": 2.58, "its C to the face's Ta": 2.22}, "its_most_stretched_bond": "Ru–C, by 110%", "bader_charge_of_the_bound_molecule_e": -2.65, "binding_energy_eV": {"r²SCAN+rVV10": -4.72, "rev-vdW-DF2": -3.91, "optB88-vdW": -3.8, "spread": "0.92 eV (19%)"}, "vibrations": "calculated", "desorption": {"log10_prefactor_per_second_at_250_C": 18.8, "log10_rate_constant_per_second": {"r²SCAN+rVV10": [-38.7, -27.7, -20.2], "rev-vdW-DF2": [-29.0, -19.8, -13.6], "optB88-vdW": [-27.7, -18.8, -12.8], "spread": [11.0, 8.9, 7.4]}}}, "fastest_reaction_by_r²SCAN+rVV10_at_250_C": {"equation": "Ru(EtCp)₂ → Ru(EtCp)* + EtCp*", "doubts": ["Some of these results are doubtful; see the notes after them."], "sort": "scission of its Ru–EtCp bond", "lengths_at_its_top_Å": {"Ru–C, parting": 3.57}, "bader_charge_of_the_gas's_atoms_at_its_end_e": -2.75, "barrier_eV": {"r²SCAN+rVV10": 0.82, "rev-vdW-DF2": 0.73, "optB88-vdW": 0.61, "spread": "0.21 eV (26%)"}, "reaction_energy_eV": {"r²SCAN+rVV10": -5.47, "rev-vdW-DF2": -4.65, "optB88-vdW": -4.67, "spread": "0.82 eV (15%)"}, "vibrations": "calculated", "log10_prefactor_per_second_at_250_C": 13.9, "notes_on_the_results": {"doubts": ["One of its bonds parts where no saddle was located, so its saddle is that of another stage."]}}, "log10_rate_of_the_fastest_reaction_per_site_per_second": {"r²SCAN+rVV10": [3.7, 4.1, 4.1], "rev-vdW-DF2": [4.1, 4.1, 4.1], "optB88-vdW": [4.2, 4.1, 4.1], "spread": [0.5, 0.0, 0.0]}, "other_reactions": [{"equation": "Ru(EtCp)₂ → C₁₄H₁₇Ru* + H*, by C–H scission", "r²SCAN+rVV10": {"reaction_energy_eV": -4.95}}], "notes_on_the_results": {"doubts": ["The bound molecule has a bond far longer than in the gas (Ru–C, by 110%), so it's only loosely called whole. Its binding, and the barriers that count from it, are those of a molecule that has already opened or partly come apart."]}}, "SiOCH": {"cell": "1.45 nm², 109 atoms before the gas, 1×1 k-points and 540 eV", "whole_molecule": {"held_by": "no bond or hydrogen bond, going by distances", "shortest_distances_Å": {"its C to the face's H": 2.1}, "bader_charge_of_the_bound_molecule_e": 0.03, "binding_energy_eV": {"r²SCAN+rVV10": -0.84, "rev-vdW-DF2": -0.77, "optB88-vdW": -1.1, "HSE06-D3(BJ)": -0.97, "ωB97M-V": -0.9, "spread": "0.33 eV (39%)"}, "vibrations": "calculated", "desorption": {"log10_prefactor_per_second_at_250_C": 17.3, "log10_rate_constant_per_second": {"r²SCAN+rVV10": [8.6, 10.3, 11.4], "rev-vdW-DF2": [9.3, 10.9, 11.9], "optB88-vdW": [5.5, 7.8, 9.3], "HSE06-D3(BJ)": [7.0, 9.0, 10.3], "ωB97M-V": [7.8, 9.6, 10.8], "spread": [3.8, 3.1, 2.6]}}}, "fastest_reaction_by_r²SCAN+rVV10_at_250_C": {"equation": "O–H* + Ru(EtCp)₂ → O–Ru(EtCp)* + EtCpH", "doubts": ["Some of these results are doubtful; see the notes after them."], "sort": "exchange of its EtCp with the face's O–H", "lengths_at_its_top_Å": {"O–H, parting": 1.24, "H–C, forming": 1.35, "Ru–O, forming": 2.17}, "barrier_eV": {"r²SCAN+rVV10": 2.02, "rev-vdW-DF2": 1.98, "optB88-vdW": 1.91, "HSE06-D3(BJ)": 2.21, "ωB97M-V": 2.35, "spread": "0.44 eV (22%)"}, "reaction_energy_with_the_by_product_in_the_gas_eV": {"r²SCAN+rVV10": 1.98, "rev-vdW-DF2": 1.89, "optB88-vdW": 1.57, "HSE06-D3(BJ)": 1.96, "ωB97M-V": 2.02, "spread": "0.45 eV (23%)"}, "desorption_barrier_of_the_by_product_eV": {"r²SCAN+rVV10": 1.73, "rev-vdW-DF2": 1.62, "optB88-vdW": 1.71, "HSE06-D3(BJ)": 1.57, "ωB97M-V": 1.57, "spread": "0.16 eV (9%)"}, "vibrations": "calculated", "log10_prefactor_per_second_at_250_C": 12.2, "notes_on_the_results": {"doubts": ["A stretch of its way has no located saddle, and a higher one may lie there."]}}, "log10_rate_of_the_fastest_reaction_per_site_per_second": {"r²SCAN+rVV10": [-18.6, -14.5, -11.5], "rev-vdW-DF2": [-17.8, -13.6, -10.9], "optB88-vdW": [-13.9, -10.6, -8.3], "HSE06-D3(BJ)": [-18.7, -14.3, -11.4], "ωB97M-V": [-19.5, -15.1, -12.5], "spread": [5.6, 4.5, 4.2]}}}, "co_reactant_on_what_the_precursor_leaves_at_250_C": {"SiOCH": {"the_fragment": "It's the product of O–H* + Ru(EtCp)₂ → O–Ru(EtCp)* + EtCpH. The fragment is taken as given. By r²SCAN+rVV10 at 250 °C and 10 Pa it forms at 10^-14.5 s⁻¹ for each site. That first reaction has doubts of its own. An atom that is called the face's may be the fragment's.", "cell": "1.45 nm², 125 atoms before the gas, 1×1 k-points and 540 eV", "whole_molecule": {"held_by": "2 bonds between its H and the face's Ru", "shortest_distances_Å": {"its H to the face's Ru": 1.72}, "its_most_stretched_bond": "H–H, by 15%", "bader_charge_of_the_bound_molecule_e": -0.03, "binding_energy_eV": {"r²SCAN+rVV10": -0.53, "rev-vdW-DF2": -0.43, "optB88-vdW": -0.41, "HSE06-D3(BJ)": -0.53, "ωB97M-V": -0.49, "spread": "0.12 eV (23%)"}, "vibrations": "calculated", "desorption": {"log10_prefactor_per_second_at_250_C": 15.3, "log10_rate_constant_per_second": {"r²SCAN+rVV10": [10.1, 11.1, 11.8], "rev-vdW-DF2": [11.3, 12.1, 12.6], "optB88-vdW": [11.5, 12.2, 12.7], "HSE06-D3(BJ)": [10.1, 11.1, 11.8], "ωB97M-V": [10.6, 11.5, 12.1], "spread": [1.4, 1.1, 0.9]}}}, "fastest_reaction_by_r²SCAN+rVV10_at_250_C": {"equation": "Ru(EtCp)* + H₂ → RuH* + EtCpH", "doubts": ["Some of these results are doubtful; see the notes after them."], "sort": "transfer of its hydrogen to the fragment's EtCp", "lengths_at_its_top_Å": {"H–H, parting": 2.02, "H–C, forming": 1.5, "Ru–H, forming": 1.54}, "reaction_energy_with_the_by_product_in_the_gas_eV": {"r²SCAN+rVV10": 3.14, "rev-vdW-DF2": 3.48, "optB88-vdW": 3.49, "HSE06-D3(BJ)": 3.05, "ωB97M-V": 3.08, "spread": "0.44 eV (14%)"}, "the_same_with_the_product_settled_to_a_lower_form_which_the_rates_do_not_use_eV": {"r²SCAN+rVV10": 3.03, "rev-vdW-DF2": 3.35, "optB88-vdW": 3.36, "HSE06-D3(BJ)": 2.93, "ωB97M-V": 2.91, "spread": "0.45 eV (15%)"}, "desorption_barrier_of_the_by_product_eV": {"r²SCAN+rVV10": 3.23, "rev-vdW-DF2": 3.51, "optB88-vdW": 3.51, "HSE06-D3(BJ)": 3.06, "ωB97M-V": 2.91, "spread": "0.60 eV (19%)"}, "vibrations": "calculated", "log10_prefactor_per_second_at_250_C": 13.3, "notes_on_the_results": {"doubts": ["By r²SCAN+rVV10 at 250 °C its product mostly falls back, so its rate rests on the assumed further step, and would be higher if that is quicker.", "Another proposed path, which might be lower, came to nothing in DFT.", "The total spin changes on its way, and that crossing wasn't calculated."]}}, "other_reactions": [{"equation": "Ru(EtCp)* + H₂ → RuH(EtCp)* + H*, with that H on an atom that held the fragment", "doubts": ["Some of these results are doubtful; see the notes after them."], "r²SCAN+rVV10": {"reaction_energy_eV": 0.22}, "notes_on_the_results": {"doubts": ["At 250 °C its product mostly falls back.", "Its reaction energy is that of a lower form of the product, to which no way was calculated."]}}]}}, "comparison": {"about": "These are calculated steps on ideal slabs, and no forecast of whether or where a film grows, even where the methods agree. A rule that we built on such steps called 22 of 50 published cases of selective deposition rightly (44%), where always saying “no selectivity” gets 25. What follows comes from the same states as the rates above. The precursor's uptake is how often an empty site gains it for at least a second. Where the bound molecule stays that long, every collision is assumed to count, less any that a calculated saddle before that state turns back. Otherwise it's the collisions times the chance of its likeliest reaction that leaves its central atom there. It has a range where a product can fall back or carry that atom off, or where the whole molecule, if it ignored its neighbours, would fill most sites but leaves within a second, as the further step that uses that state up takes a second or no time. Where r²SCAN+rVV10 has a by-product leave within that second, its calculated exit is the further step, and gives no range.", "log10_of_the_precursor's_uptake_on_Ta(110)_over_that_on_SiOCH": {"r²SCAN+rVV10": ["18.8 to 22.8", 18.6, 15.6], "rev-vdW-DF2": ["19.1 to 22.0", 17.8, 15.0], "optB88-vdW": ["14.4 to 18.1", 14.7, 12.4], "spread": [4.7, 3.9, 3.2]}, "at_250_C": "By r²SCAN+rVV10, on Ta(110) the precursor binds by 4.7 eV and stays, and is assumed to be taken up at every collision, which is an upper limit, as any barrier on its way in is left out. On Ta(110) its bound state already has a bond far longer than in the gas, and so is partly reacted. On SiOCH the precursor is taken up by reacting (O–H* + Ru(EtCp)₂ → O–Ru(EtCp)* + EtCpH), at under 10^-10 s⁻¹. On SiOCH part of that reaction's way has no calculated top, so the rate may be too high. Its calculated uptake is at least tenfold faster on Ta(110) by all 3 methods."}, "run_times": {"about": "Measured hours of all the calculations that this pair draws on, most of which other records share. A card is a GPU.", "programs": ["dft", "dft", "PET-MAD-S 1.6.0", "dft-python", "simple-dftd3 1.7"], "r²SCAN+rVV10": {"core_hours": 1597.48, "card_hours": 0.04}, "rev-vdW-DF2": {"core_hours": 86.51}, "optB88-vdW": {"core_hours": 91.9}, "HSE06-D3(BJ)": {"core_hours": 10.07, "card_hours": 0.12}, "ωB97M-V": {"core_hours": 32.08, "card_hours": 0.28}, "searches, and other runs": {"core_hours": 313.09, "card_hours": 0.1}}}